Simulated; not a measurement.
{"formula": "Ca2CuAu", "space_group": "Amm2", "property": "plasma frequency and Fermi velocity", "method": {"name": "r²SCAN", "program": "The DFT code and BoltzTraP2 26.3.1", "known_error": "In our tests on 28 metals, its plasma frequencies missed the measured ones by 13% in the median and were mostly too high, most of all in the magnets Fe and FeSn, at 1.7 and 2.6 times the measured."}, "notes": ["BoltzTraP2 interpolated the bands from 910 irreducible k-points. The sums over the Fermi surface are at 300 K, without spin–orbit coupling. The plasma frequency is Drude's, unscreened. All electrons are taken to have one mean free path λ, which isn't calculated. Correlations that make electrons heavier are left out."], "values": {"plasma_frequency_eV": 4.72, "rms_fermi_velocity_1e5_m_per_s": 6.14, "resistivity_times_mean_free_path_1e-16_ohm_m2": 14.8, "lowest_plasma_frequency_eV": 4.0, "highest_plasma_frequency_eV": 5.76, "resistivity_times_mean_free_path_along_best_axis_1e-16_ohm_m2": 10.7, "resistivity_times_mean_free_path_along_worst_axis_1e-16_ohm_m2": 19.3}, "structure": {"cell": {"a": 4.386, "b": 4.126, "c": 10.823}, "sites": [["Ca", "2a", 0, 0, 0], ["Ca", "2b", 0.5, 0, 0.2843], ["Cu", "2a", 0, 0, 0.7076], ["Au", "2b", 0.5, 0, 0.5744]], "relaxed_in": "r²SCAN", "starting_structure": "a calculated one from the Open Quantum Materials Database"}, "ground_state": {"method": "r²SCAN", "program": "dft", "energy_above_hull_meV_per_atom": 20, "magnetic_order": "none"}, "notes_on_the_results": {"notes": ["The plasma frequency is 5.76 eV along a, 4.21 along b and 4.00 along c, with a root mean square of 4.72. On their own k-mesh, these sums have 0.55 states per eV and atom at the Fermi level.", "The resistivity times λ is 10.7 × 10⁻¹⁶ Ω m² along a, 17.4 along b and 19.3 along c, with a harmonic mean of 14.8."]}, "run_times": {"this_property": ["r²SCAN single point with band energies, 4 runs (4 atoms, 480 k-points): from 21 s (bands at 150 k-points) to 31 s (bands at 320 k-points) on 4 vCPUs (AMD EPYC), summing to 97 s.", "r²SCAN single point with band energies (4 atoms, 480 k-points, bands at 910 k-points): 14 s on 16 vCPUs (AMD EPYC).", "BoltzTraP2, band interpolation and Boltzmann transport, 3 runs (4 atoms, 4 bands): from 11 s (910 irreducible k-points) to 12 s (342 irreducible k-points) on 4 vCPUs (AMD EPYC), summing to 35 s.", "Together these used 13 vCPU-minutes."]}}